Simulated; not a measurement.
{"formula": "ZnBeSe2", "space_group": "Pmc2_1", "property": "electronic permittivity and Born charges", "method": {"name": "HSE06 perturbation theory, with the ions held, on the structure from r²SCAN", "program": "dft", "known_error": "In our tests of HSE06 on 19 crystals without moments, the electronic permittivity was typically 2% from the measured one, and at worst 35% too low."}, "notes": ["The indices and the reflectance, at normal incidence, hold well below the gap and above the vibrations, and the polarisability is by Clausius and Mossotti's relation. A single permittivity is a mean over directions, and the single index and the reflectance follow from the mean electronic permittivity. The principal indices are listed lowest first, and the birefringence is their spread.", "Tensors have x along a and y in the plane of a and b, and a Born tensor is that of the atom at its site's listed position, with a row for each direction of the field. An element's sites are numbered in the structure's order.", "The structure's stability wasn't tested in HSE06.", "The remaining notes are on the crystal's structure and ground state.", "The gap in r²SCAN is typically 20 to 30% too narrow, by our tests."], "values": {"electronic_permittivity": 5.79, "refractive_index": 2.41, "principal_refractive_indices": [2.387, 2.407, 2.424], "birefringence": 0.037, "reflectance_below_the_gap": 0.17, "electronic_polarisability_Å3_per_formula_unit": 11.7, "electronic_permittivity_tensor": [[5.7, 0, 0], [0, 5.8, 0], [0, 0, 5.88]], "born_charges_e": [{"site": "Zn", "mean": 1.97, "tensor": [[1.84, 0, 0], [0, 2.01, -0.08], [0, 0.02, 2.06]]}, {"site": "Be", "mean": 1.68, "tensor": [[1.74, 0, 0], [0, 1.56, -0.08], [0, 0.03, 1.74]]}, {"site": "Se1", "mean": -1.81, "tensor": [[-1.9, 0, 0], [0, -1.75, -0.06], [0, -0.04, -1.79]]}, {"site": "Se2", "mean": -1.84, "tensor": [[-1.68, 0, 0], [0, -1.82, -0.06], [0, -0.08, -2.01]]}]}, "structure": {"cell": {"a": 3.802, "b": 6.64, "c": 6.288}, "sites": [["Zn", "2a", 0, 0.171, 0], ["Be", "2b", 0.5, 0.3395, 0.4964], ["Se", "2a", 0, 0.1822, 0.3883], ["Se", "2b", 0.5, 0.3525, 0.8543]], "relaxed_in": "r²SCAN", "starting_structure": "a calculated one from the Alexandria database"}, "ground_state": {"method": "r²SCAN", "program": "dft", "energy_above_hull_meV_per_atom": 23, "magnetic_order": "none"}, "run_times": {"this_property": ["HSE06 single point (8 atoms, 45 k-points): 18 s on 16 vCPUs (Intel Xeon).", "HSE06 DFPT permittivity and Born charges with their ground state (8 atoms, 45 k-points, further k-points of its own for the field's response): 2.1 min on 16 vCPUs (Intel Xeon).", "Together these used 39 vCPU-minutes."]}}